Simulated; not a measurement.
{"formula": "TaRuAs", "space_group": "F-43m", "property": "surface energy and band edges", "of": {"face": "(1 1 1)", "terminations": ["As, with Ru at 0.86 Å beneath it as cut", "Ta, with Ru at 0.86 Å beneath it as cut"]}, "method": {"name": "r²SCAN on a slab, with HSE06 for the band edges that are marked so", "program": "dft", "known_error": "In our tests on ten faces, ionisation energies were on average 0.4 eV off in HSE06 and 0.8 in r²SCAN, and up to 1.1 and 1.7 too low (MgO), and seven faces' affinities 0.3 and 0.4 eV off on average, and up to 0.9 and 1.2; the surface energy is untested."}, "notes": ["The band edges given are the crystal's own.", "The surface stress is rough: in our test on one face of a metal, it went from 0.8 to 1.9 N/m with the mesh and the thickness.", "The cut breaks 19.7 Ta–As (2.97 Å), 6.6 Ru–As (2.57 Å) and 6.6 Ta–Ru (2.57 Å) bonds per nm², for the two new faces together.", "The slab's two sides differ, so its energy and stress are their means, and any pair of numbers is in the order of the terminations.", "The slab is bare and stoichiometric. A learned potential (PET-OMat) chose its cut and starting positions, from which r²SCAN relaxed it, with its middle held. A reconstruction may have been missed.", "The values leave out spin–orbit coupling."], "caution": "Some of these results are doubtful; see the notes after them.", "structure": {"cell": {"a": 5.934}, "sites": [["Ta", "4a", 0, 0, 0], ["Ru", "4c", 0.25, 0.25, 0.25], ["As", "4b", 0.5, 0.5, 0.5]], "relaxed_in": "r²SCAN", "starting_structure": "a calculated one from the Alexandria database", "slab": {"atoms": 21, "thickness_A": 24.0, "surface_cell": {"a": 4.2, "b": 4.2, "gamma": 120.0}}}, "values": {"mean_surface_energy_J_per_m2": 2.11, "ionisation_energy_eV": [5.34, 4.13], "electron_affinity_eV": [4.45, 3.25], "ionisation_energy_hse06_eV": [5.57, 4.28], "electron_affinity_hse06_eV": [4.25, 2.95], "work_function_eV": [5.03, 3.83], "mean_tensile_surface_stress_averaged_over_directions_N_per_m": 0.7, "outer_atoms_move_out_from_slab_middle_A": [{"As": -0.27}, {"Ta": -0.06}]}, "ground_state": {"method": "r²SCAN", "program": "dft", "energy_above_hull_meV_per_atom": 0, "magnetic_order": "none"}, "notes_on_the_results": {"notes": ["The slab has no gap, because its faces have states of their own or charge passes between them. Moments or a larger reconstruction could open a gap and lower the energy.", "The band edges in HSE06 rest on its gap for the crystal, of 1.33 eV. In our tests on eight semiconductors of Ru or Ir, HSE06's gaps were 0.3 eV wider than measured on average, and r²SCAN's were the nearer in six.", "HSE06 was run on a mesh that is coarse for a slab with no gap, so its band edges are less sure.", "The remaining notes are on the crystal's structure and ground state.", "At its size, the gap in r²SCAN is typically 20 to 40% too narrow, by our tests, and can be under half the real one."]}, "run_times": {"this_property": ["The learned potential PET-OMat, first guess at the structure, which DFT may not use (3 atoms): 11 s on 4 vCPUs (AMD EPYC).", "The learned potential PET-OMat, screening and relaxations of candidate slabs, 3 runs (at most 128 atoms): from 33 s (1 face) to 2.8 min (7 faces) on 16 vCPUs (AMD EPYC), summing to 4.0 min.", "r²SCAN single point, 11 runs: from 10 s (3 atoms, 490 k-points) to 99 s (6 atoms, 2,002 k-points) on 4 vCPUs (AMD EPYC), summing to 7.3 min.", "r²SCAN single point, 8 runs (cell with vacuum): from 19 s (21 atoms, 169 k-points) to 1.7 min (42 atoms, 100 k-points) on 16 vCPUs (AMD EPYC), summing to 6.8 min.", "r²SCAN relaxation in a fixed cell (15 atoms, 36 k-points, cell with vacuum, 5 steps): 24 s on 4 vCPUs (AMD EPYC).", "r²SCAN relaxation in a fixed cell, 8 runs (cell with vacuum): from 9 s (15 atoms, 81 k-points, 5 steps) to 44 s (30 atoms, 63 k-points, 4 steps) on 16 vCPUs (AMD EPYC), summing to 3.9 min.", "HSE06 single point with band energies (3 atoms, 7×7×7 k-mesh, bands at 4 k-points): 11 s on 16 vCPUs (AMD EPYC).", "r²SCAN single point with band energies (3 atoms, 7×7×7 k-mesh, bands at 1 k-point): 4 s on 4 vCPUs (AMD EPYC).", "HSE06 single point, 3 runs (cell with vacuum): from 35 s (15 atoms, 25 k-points) to 2.5 min (30 atoms, 16 k-points) on 16 vCPUs (AMD EPYC), summing to 4.6 min.", "Together these used 5.7 vCPU-hours.", "These runs were for 4 cuts of its faces together."]}}